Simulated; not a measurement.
{"material": "amorphous SiO₂/largely crystalline HfO₂ with an oxide layer of Zr, at 10.9×10¹⁴ cations/cm²", "family": "thinner and thicker dipole layers between amorphous silica and largely crystalline hafnia", "design": {"dopant": "Zr", "codopant": null, "share": 50, "cations": 12}, "added_cations_1e14_per_cm2": {"Zr": 10.88}, "method": "Learned potentials made this structure. NEP89 quenched the two films, and PET-MAD relaxed them, and then, with every mass set to 25 u, melted the middle of the stack at 5000 K, held it at 3200 K for 4.5 ps, cooled it to 1400 K in 9 ps and then to 100 K, and relaxed it. r²SCAN at 500 eV (PAW, Γ point, dipole correction) then relaxed it for up to 12 steps, towards 0.12 eV/Å. Atoms tagged 0 stayed where the potentials put them, and those tagged 2 moved as one body. The undoped stacks' and crystalline oxides' values were calculated beforehand in the DFT code, with the same PAW files. A threshold shift is the vacuum step of a blank, which is the same stack with a layer of HfO₂, less this stack's. The blank's layer has as many cations as this one. What HSE06 adds to the blank is taken from a blank with eight. No cell was tested for whether bonds still join the silica to the hafnia.", "check_against_measurements": "At this dose the method failed its check. With La, Al and Y, mean shifts from the blank were 0.37 V off, where predicting no shift gives 0.29, though the three came out in the measured order. From the stack with no layer, which wasn't the check's zero, they were 0.20 V off. The measured values were interpolated or scaled from other doses, and the other elements and quantities are unchecked at this one. No measured shift was compared for Zr.", "limits": "There is no silicon channel, gate metal or fixed charge, and the layer was put at the interface by hand. The potentials have no explicit long-range electrostatics. PET-MAD's energies favour large dipoles more than r²SCAN's do, so it probably exaggerates differences between layers. The slab's free faces can set its gap. The melt's height is fixed by an assumed volume for each oxide, which the added thickness mostly repeats.", "note": "This is one small glass. Its step scatters from glass to glass by 0.6 to 1.2 V, depending on the layer, so only the mean of many is a prediction. A state's shares are as the DFT code divides it among the atoms, and another division would give other shares.", "zero_of_the_shifts": "The blank only adds HfO₂ to HfO₂, which should shift nothing, yet its vacuum step lies 0.41 ± 0.05 V from that of the stack with no layer, for an unknown cause. So the zero of these shifts is unsure by about that much, and those from the blank were mostly more negative than the measured ones. This layer's mean shift is negative from the blank and positive from the stack with no layer, so the calculation doesn't show which way it moves a threshold.", "threshold_shift_of_all_cells_V": {"mean": -0.118, "standard_error": 0.066, "cells": 128, "mean_from_the_stack_with_no_layer": 0.292}, "r2SCAN": {"vacuum_step_hafnia_less_silica_eV": -0.917, "slab_gap_eV": 4.185, "highest_filled_state_shares": {"O": 0.95, "Si": 0.0, "Hf": 0.02, "Zr": 0.03}, "lowest_empty_state_shares": {"O": 0.38, "Si": 0.0, "Hf": 0.59, "Zr": 0.03}, "threshold_shift_V": -1.362, "largest_force_left_eV_per_angstrom": 0.105, "dopants": {"Zr": {"effective_coordination_number": 4.89, "oxygen_bond_angstrom": 2.05, "share_of_its_oxygens_on_Si": 0.28, "share_of_its_oxygens_on_Hf": 0.5}}, "Si_O_Si_bridges": 42, "oxygens_on_one_Si": 11, "O_O_bonds": 0}, "structure_from_the_learned_potentials": {"cell_angstrom": [10.5, 10.5, 31.0], "elements": "O O O Si O O Si O O Si Si Si O O Si Si O Si O Si O Si Si Si O O Si O Si O O O Si Si O O Si O O Si O O Si O O O O O O O O O O Si O Si Si O O Si O O O O O O O O Si O O O O Hf Hf O O O O O O O O Hf Hf O O Hf O O O Hf O O O O Hf Hf O O O O Hf O Hf O O O Hf O Hf Hf O O O O O Hf Hf Hf O O O Hf Hf O O Hf O Hf O O O Hf O Hf O O O O Hf O Hf O O O O O O O Zr O O O O Zr O O O O Zr O O Zr Zr Zr O O Zr Zr O O O Zr Zr Zr Zr O O O", "tags": "011011110011110001000010000011011101011110111101000011001110011110001010212112212221211212111111112222111222212212111221122122111222221121122211111111111111111111111111111111111111", "positions_angstrom": [[9.99, 1.163, 5.539], [6.653, 1.373, 10.903], [8.756, 7.657, 11.524], [6.334, 0.602, 7.329], [10.26, 8.483, 9.535], [6.028, 4.972, 14.584], [5.62, 6.452, 14.099], [10.5, 9.436, 12.18], [8.33, 4.993, 8.031], [7.31, 4.896, 9.296], [0.58, 1.796, 9.276], [4.692, 8.775, 10.102], [6.095, 9.283, 10.752], [2.018, 1.187, 9.26], [10.016, 8.405, 7.92], [2.273, 7.023, 7.149], [2.165, 5.665, 6.251], [7.738, 6.454, 11.841], [5.89, 4.426, 8.615], [10.462, 2.546, 6.328], [2.137, 4.033, 8.32], [7.879, 7.685, 6.106], [4.344, 3.492, 11.298], [8.198, 4.75, 6.415], [9.816, 9.944, 7.419], [5.176, 10.099, 6.777], [4.969, 8.501, 6.999], [7.59, 0.715, 6.31], [7.272, 2.789, 11.404], [7.148, 6.104, 10.341], [8.616, 7.689, 7.543], [1.535, 5.566, 13.324], [1.794, 4.366, 12.312], [9.552, 8.888, 10.952], [2.608, 6.528, 8.674], [7.87, 3.625, 10.142], [9.007, 10.452, 6.094], [4.013, 2.026, 10.695], [3.263, 3.727, 12.49], [7.066, 10.475, 10.294], [1.785, 9.78, 18.174], [3.49, 7.952, 6.554], [3.676, 7.858, 12.575], [6.625, 6.946, 12.896], [10.128, 1.844, 10.473], [5.725, 1.648, 14.148], [8.546, 9.016, 5.342], [8.624, 5.315, 12.559], [6.987, 0.029, 8.694], [0.841, 7.789, 7.198], [8.214, 6.169, 5.572], [1.482, 3.083, 5.967], [4.139, 6.559, 13.424], [2.879, 0.867, 10.679], [6.249, 7.796, 6.261], [5.566, 3.624, 7.216], [2.584, 5.099, 9.509], [4.34, 9.231, 13.146], [8.584, 10.152, 10.723], [2.477, 4.132, 6.735], [10.492, 2.224, 7.911], [8.412, 2.437, 12.473], [3.61, 9.989, 10.214], [4.151, 7.586, 11.032], [3.975, 4.649, 10.191], [5.664, 2.043, 7.529], [4.088, 3.887, 6.588], [4.992, 8.235, 8.588], [0.824, 8.56, 13.348], [6.736, 4.058, 6.168], [1.528, 4.864, 10.74], [9.41, 3.754, 5.985], [3.588, 0.437, 23.644], [1.496, 9.26, 20.226], [2.176, 5.694, 24.129], [0.435, 3.664, 19.039], [0.071, 0.18, 20.411], [8.796, 2.195, 25.609], [8.798, 9.191, 25.61], [2.332, 5.565, 22.033], [1.061, 0.444, 23.844], [6.312, 3.945, 23.844], [0.739, 9.195, 25.656], [6.902, 5.589, 18.495], [10.092, 0.443, 25.236], [5.551, 7.268, 18.672], [4.878, 4.95, 18.308], [2.177, 9.194, 24.13], [7.283, 4.004, 19.827], [8.797, 5.695, 25.611], [9.613, 0.784, 14.275], [8.482, 3.966, 21.477], [10.331, 7.997, 20.06], [2.269, 2.62, 22.024], [10.084, 5.365, 21.347], [3.242, 0.133, 20.203], [3.688, 7.23, 21.6], [8.618, 0.654, 21.274], [8.84, 7.438, 23.652], [3.547, 9.191, 25.602], [8.84, 0.439, 23.653], [0.738, 2.195, 25.657], [3.685, 0.331, 18.112], [6.517, 0.305, 20.682], [1.108, 3.988, 21.062], [6.313, 0.446, 23.844], [3.587, 3.941, 23.646], [1.059, 3.944, 23.841], [4.84, 7.444, 25.231], [6.999, 3.978, 17.236], [7.428, 9.195, 24.137], [2.175, 2.195, 24.129], [8.114, 9.125, 21.711], [5.986, 2.194, 25.657], [4.906, 5.731, 21.306], [10.062, 2.654, 21.248], [7.213, 1.608, 16.623], [4.84, 0.443, 25.23], [10.092, 3.943, 25.235], [3.491, 3.463, 17.97], [5.028, 2.288, 21.641], [1.062, 7.443, 23.843], [6.313, 7.445, 23.846], [4.029, 3.95, 21.622], [4.84, 3.943, 25.23], [5.987, 5.693, 25.658], [5.043, 8.775, 21.457], [6.509, 8.859, 20.004], [7.671, 5.742, 22.092], [7.427, 2.195, 24.136], [3.545, 2.192, 25.6], [3.547, 5.695, 25.601], [0.74, 5.693, 25.656], [10.092, 7.443, 25.235], [2.241, 8.924, 22.027], [9.041, 7.17, 21.506], [3.589, 7.439, 23.644], [8.561, 1.493, 19.394], [2.731, 7.506, 19.813], [8.837, 3.942, 23.653], [7.427, 5.694, 24.138], [5.986, 9.196, 25.657], [4.606, 0.403, 21.613], [2.307, 5.06, 17.48], [7.739, 9.286, 18.348], [7.768, 7.169, 19.922], [7.574, 7.021, 17.088], [5.572, 7.525, 15.319], [5.24, 9.654, 18.527], [4.912, 1.971, 18.583], [6.199, 8.521, 16.943], [0.506, 7.048, 17.288], [10.013, 1.538, 17.101], [7.007, 9.75, 15.466], [4.165, 10.364, 16.182], [6.028, 3.179, 15.443], [1.818, 0.964, 11.871], [2.238, 1.859, 18.115], [4.266, 3.13, 16.168], [9.121, 5.662, 18.432], [10.139, 5.438, 13.858], [5.88, 3.609, 11.802], [2.073, 8.0, 12.504], [0.203, 5.011, 17.441], [5.251, 10.32, 14.535], [6.934, 2.329, 18.494], [10.04, 4.624, 15.645], [10.336, 7.44, 14.001], [9.191, 7.783, 18.189], [8.799, 0.355, 15.98], [3.184, 7.785, 16.795], [2.909, 4.028, 19.955], [9.846, 9.232, 16.742], [1.387, 8.699, 16.466], [3.562, 6.566, 18.23], [10.28, 1.55, 12.544], [0.219, 1.657, 18.86], [0.546, 3.408, 12.813], [7.656, 2.209, 22.089], [1.396, 9.408, 14.603]]}, "structure_after_r2SCAN": {"cell_angstrom": [10.5, 10.5, 31.0], "elements": "O O O Si O O Si O O Si Si Si O O Si Si O Si O Si O Si Si Si O O Si O Si O O O Si Si O O Si O O Si O O Si O O O O O O O O O O Si O Si Si O O Si O O O O O O O O Si O O O O Hf Hf O O O O O O O O Hf Hf O O Hf O O O Hf O O O O Hf Hf O O O O Hf O Hf O O O Hf O Hf Hf O O O O O Hf Hf Hf O O O Hf Hf O O Hf O Hf O O O Hf O Hf O O O O Hf O Hf O O O O O O O Zr O O O O Zr O O O O Zr O O Zr Zr Zr O O Zr Zr O O O Zr Zr Zr Zr O O O", "tags": "011011110011110001000010000011011101011110111101000011001110011110001010212112212221211212111111112222111222212212111221122122111222221121122211111111111111111111111111111111111111", "positions_angstrom": [[9.99, 1.163, 5.539], [6.652, 1.369, 10.894], [8.812, 7.597, 11.506], [6.334, 0.602, 7.329], [10.269, 8.494, 9.526], [6.03, 5.031, 14.55], [5.611, 6.501, 14.055], [10.493, 9.447, 12.15], [8.33, 4.993, 8.031], [7.31, 4.896, 9.296], [0.53, 1.7, 9.261], [4.672, 8.768, 10.092], [6.064, 9.283, 10.752], [1.995, 1.159, 9.231], [10.016, 8.405, 7.92], [2.273, 7.023, 7.149], [2.165, 5.665, 6.251], [7.727, 6.45, 11.818], [5.89, 4.426, 8.615], [10.462, 2.546, 6.328], [2.137, 4.033, 8.32], [7.879, 7.685, 6.106], [4.34, 3.481, 11.273], [8.198, 4.75, 6.415], [9.816, 9.944, 7.419], [5.176, 10.099, 6.777], [4.969, 8.501, 6.999], [7.59, 0.715, 6.31], [7.27, 2.783, 11.401], [7.133, 6.116, 10.32], [8.616, 7.689, 7.543], [1.542, 5.554, 13.317], [1.796, 4.365, 12.292], [9.546, 8.87, 10.943], [2.608, 6.528, 8.674], [7.868, 3.626, 10.142], [9.007, 10.452, 6.094], [4.007, 2.022, 10.649], [3.255, 3.704, 12.463], [7.044, 10.463, 10.291], [1.805, 9.81, 18.079], [3.49, 7.952, 6.554], [3.647, 7.855, 12.534], [6.615, 6.992, 12.846], [10.05, 1.699, 10.436], [5.782, 1.644, 14.072], [8.546, 9.016, 5.342], [8.569, 5.278, 12.526], [6.987, 0.029, 8.694], [0.841, 7.789, 7.198], [8.214, 6.169, 5.572], [1.482, 3.083, 5.967], [4.123, 6.567, 13.389], [2.873, 0.862, 10.642], [6.249, 7.796, 6.261], [5.566, 3.624, 7.216], [2.586, 5.098, 9.5], [4.298, 9.24, 13.074], [8.539, 10.094, 10.734], [2.477, 4.132, 6.735], [10.492, 2.224, 7.911], [8.41, 2.425, 12.466], [3.594, 9.983, 10.178], [4.125, 7.568, 10.997], [3.979, 4.645, 10.177], [5.664, 2.043, 7.529], [4.088, 3.887, 6.588], [4.992, 8.235, 8.588], [0.818, 8.564, 13.304], [6.736, 4.058, 6.168], [1.532, 4.881, 10.73], [9.41, 3.754, 5.985], [3.618, 0.47, 23.531], [1.504, 9.287, 20.113], [2.205, 5.727, 24.016], [0.466, 3.693, 18.933], [0.086, 0.21, 20.301], [8.826, 2.228, 25.495], [8.828, 9.224, 25.496], [2.359, 5.601, 21.923], [1.09, 0.477, 23.73], [6.341, 3.978, 23.731], [0.768, 9.228, 25.542], [6.908, 5.608, 18.372], [10.122, 0.476, 25.123], [5.569, 7.29, 18.59], [4.893, 4.969, 18.17], [2.206, 9.227, 24.016], [7.292, 4.029, 19.72], [8.827, 5.728, 25.498], [9.66, 0.766, 14.234], [8.502, 3.996, 21.361], [10.343, 8.025, 19.945], [2.298, 2.67, 21.907], [10.108, 5.404, 21.229], [3.258, 0.166, 20.109], [3.696, 7.271, 21.49], [8.641, 0.687, 21.154], [8.869, 7.471, 23.538], [3.576, 9.225, 25.489], [8.87, 0.472, 23.539], [0.767, 2.228, 25.543], [3.704, 0.35, 18.025], [6.536, 0.341, 20.552], [1.129, 4.026, 20.944], [6.342, 0.479, 23.73], [3.616, 3.974, 23.532], [1.088, 3.977, 23.728], [4.869, 7.477, 25.117], [7.011, 3.982, 17.139], [7.458, 9.228, 24.023], [2.204, 2.228, 24.015], [8.134, 9.152, 21.607], [6.015, 2.227, 25.544], [4.917, 5.779, 21.193], [10.091, 2.689, 21.125], [7.216, 1.615, 16.561], [4.869, 0.476, 25.116], [10.122, 3.976, 25.122], [3.503, 3.487, 17.839], [5.053, 2.332, 21.517], [1.091, 7.476, 23.729], [6.342, 7.478, 23.732], [4.049, 3.987, 21.505], [4.869, 3.977, 25.116], [6.016, 5.726, 25.544], [5.058, 8.818, 21.372], [6.523, 8.872, 19.918], [7.695, 5.768, 21.978], [7.456, 2.228, 24.022], [3.574, 2.225, 25.486], [3.576, 5.728, 25.487], [0.769, 5.726, 25.542], [10.121, 7.476, 25.122], [2.236, 8.955, 21.921], [9.059, 7.197, 21.394], [3.618, 7.473, 23.531], [8.582, 1.516, 19.286], [2.747, 7.546, 19.704], [8.866, 3.975, 23.539], [7.457, 5.728, 24.024], [6.016, 9.229, 25.544], [4.629, 0.443, 21.505], [2.319, 5.095, 17.376], [7.726, 9.303, 18.253], [7.796, 7.188, 19.815], [7.56, 7.054, 16.99], [5.56, 7.611, 15.234], [5.229, 9.662, 18.48], [4.906, 1.994, 18.484], [6.186, 8.596, 16.876], [0.484, 7.047, 17.166], [10.01, 1.623, 17.012], [7.07, 9.757, 15.378], [4.317, 10.343, 16.126], [6.056, 3.202, 15.352], [1.813, 0.977, 11.833], [2.258, 1.883, 17.993], [4.285, 3.138, 16.046], [9.131, 5.668, 18.321], [10.124, 5.441, 13.786], [5.871, 3.596, 11.79], [2.043, 7.977, 12.445], [0.21, 5.01, 17.332], [5.315, 10.31, 14.43], [6.936, 2.34, 18.426], [10.012, 4.62, 15.551], [10.334, 7.448, 13.965], [9.183, 7.782, 18.09], [8.81, 0.378, 15.935], [3.177, 7.813, 16.716], [2.937, 4.081, 19.836], [9.867, 9.284, 16.717], [1.376, 8.699, 16.39], [3.588, 6.586, 18.139], [10.283, 1.543, 12.518], [0.253, 1.685, 18.75], [0.528, 3.416, 12.742], [7.685, 2.244, 21.976], [1.411, 9.426, 14.536]]}, "run_times": ["melt and quench of 2 cells with the learned potential PET-MAD, 64 runs (180 atoms): 3,702 to 5,894 s each on 4 vCPUs (AMD EPYC, Intel Xeon).", "r²SCAN relaxation, 128 runs (180 atoms): 91 to 1,520 s each on 16 vCPUs (AMD EPYC, Intel Xeon).", "HSE06 single point, 4 runs (180 atoms): 464 to 622 s each on 16 vCPUs (AMD EPYC)."]}